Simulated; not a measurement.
{"title": "Diffusion of N through HfB₂, as an interstitial", "series": ["Light impurities in HfB₂, between the sites", "N in conducting borides, oxides and phosphides, between the sites"], "method": "Plane-wave PAW DFT in VASP 6.6.1, in a neutral periodic cell of the ideal crystal, of fixed size, with no spin–orbit coupling. The supercells have no spin, though PBEsol tested the guest's main structures for a moment. The learned potentials PET-OMat-S 1.0 and PET-MAD-S 1.6 proposed structures and shaped the optimiser's steps, and give none of the values. r²SCAN relaxed them with quicker settings: a coarse 2×2×2 k-mesh, a smearing of 0.2 eV, a cutoff of 400 eV, and softer PAW datasets, some with fewer semicore shells. Those also gave the guest's force constants, by central differences with the host held still. Its final energies are single points at 500 eV, with the recommended or harder datasets, on a 5×5×4 mesh in the coarse mesh's density (Harris's energy), extrapolated from a smearing of 0.1 eV to none. For those each structure was given any symmetry that it had within 0.1 Å, and stretched to those datasets' lattice, which was relaxed at 800 eV. r²SCAN+rVV10, PBEsol and RPBE gave single points at those structures on the coarse mesh, stretched to each one's own lattice (for r²SCAN+rVV10 only to first order, by the pressure), and take r²SCAN's correction for the mesh and its force constants. Each relaxed its own gases and elements.", "search": "Between them the potentials found 11 forms and tried 77 paths. r²SCAN's runs on those that could matter numbered 17 for single points, 2 for relaxations and 4 for searches for saddles. Each new saddle that converged was followed down to its ends. Twenty random cases were searched again, harder and from another seed but with the same potentials. They gave no path that was over 0.02 eV (1%) lower. The guest may push out a host atom that stays near, but the crystal has no other defect. In a real film, grain boundaries are often much faster than the lattice.", "definitions": "A migration barrier is the highest saddle of the lowest path found on which the guest can travel without end in those directions, over its lowest form. Directions are on the conventional cell's three axes. The diffusivity is a lone interstitial's, from harmonic transition-state theory for each hop found, summed over the crystal's network of them. It counts only the guest's own vibrations, and leaves out the host's, tunnelling, recrossing, expansion, melting and changes of phase. The theory fails where a barrier is under a few kT, and an error of 0.1 eV is 0.75 decades at 400 °C. The activation energy and D₀ are those of the tangent to ln D against 1/kT. The permeability is the interstitials' steady flux times a film's thickness, with 1 bar of each named gas on one side and no guest on the other. It assumes a dilute solution, surfaces in equilibrium with the gases, and that no compound of the guest forms, so under a reactive gas it's only a coefficient, to be scaled down to the guest's real activity. A relaxation volume is the defect's swelling of the crystal at a fixed shape: the rise in the cell's pressure times its volume, over the bulk modulus for an even scaling of the perfect crystal. A free crystal's can differ much where the crystal is anisotropic or its atoms shift under pressure, and a small one even in sign. The strain energy is roughly what the even swelling would release, and hasn't been taken off.", "known_errors": "The main method was set against measurements of B, C, N or O in compounds: 1 of its activation energies was off by 8% (0.17 eV too high). That had too few cases for a verdict. Any other quantity here is unchecked. In tests, a still finer mesh moved barriers by up to 0.04 eV (3%) in eight cases, harder datasets at 600 eV by up to 0.01 eV (1%) in six, and a self-consistent density by as much in five. The fine mesh's own correction can be 0.2 eV (about 10%), so the path that the coarse one chose may not be quite the lowest. The cell's size wasn't tested. Relaxation volumes come from the coarse mesh, and were up to 12% off for five interstitials, and probably about 20% for copper's vacancy, though one doubtful test gave 50%. A hop that seemed to lie well under the highest had only one single point, which can miss its top.", "host": {"name": "HfB₂", "structure": "AlB₂ type", "space_group": "P6/mmm (191)", "r²SCAN lattice constants, Å": [3.136, 3.136, 3.481], "r²SCAN bulk modulus, under a uniform stretch with no relaxation, GPa": 262, "supercell": "192 sites, about 13 Å or more from their images", "formation energy, eV per atom": {"r²SCAN": -1.09, "r²SCAN+rVV10": -1.11, "PBEsol": -1.08, "RPBE": -0.98}, "r²SCAN mean Bader charges, e": {"Hf": 1.64, "B": -0.82}}, "traps": "In r²SCAN, the B vacancy binds this guest by 2.80 eV. In r²SCAN, the Hf vacancy binds this guest by 1.02 eV. Such traps lower the effective diffusivity, but not the steady permeation by interstitials.", "values": {"migration barrier within the (0 0 1) plane, eV": {"static": {"r²SCAN": 1.23, "r²SCAN+rVV10": 1.22, "PBEsol": 1.21, "RPBE": 1.15}, "with zero-point energies": {"r²SCAN": 1.22, "r²SCAN+rVV10": 1.2, "PBEsol": 1.19, "RPBE": 1.14}}, "migration barrier in all three dimensions, eV": {"static": {"r²SCAN": 1.47, "r²SCAN+rVV10": 1.45, "PBEsol": 1.33, "RPBE": 1.39}, "with zero-point energies": {"r²SCAN": 1.45, "r²SCAN+rVV10": 1.43, "PBEsol": 1.31, "RPBE": 1.37}}, "agreement": "r²SCAN, r²SCAN+rVV10, PBEsol and RPBE put the lowest static barrier from 1.15 to 1.23 eV, a spread of 7% of r²SCAN's value.", "diffusivity in the fastest direction": {"direction, in r²SCAN at 400 °C": "within the (0 0 1) plane", "log₁₀ D, with D in m²/s": {"100 °C": {"r²SCAN": -23.7, "r²SCAN+rVV10": -23.5, "PBEsol": -23.3, "RPBE": -22.6}, "400 °C": {"r²SCAN": -16.3, "r²SCAN+rVV10": -16.2, "PBEsol": -16.1, "RPBE": -15.7}, "800 °C": {"r²SCAN": -12.9, "r²SCAN+rVV10": -12.8, "PBEsol": -12.7, "RPBE": -12.5}}, "activation energy at 400 °C, eV": {"r²SCAN": 1.22, "r²SCAN+rVV10": 1.21, "PBEsol": 1.2, "RPBE": 1.15}, "log₁₀ D₀ at 400 °C, with D₀ in m²/s": {"r²SCAN": -7.2, "r²SCAN+rVV10": -7.2, "PBEsol": -7.2, "RPBE": -7.2}}, "diffusivity in the slowest direction": {"direction, in r²SCAN at 400 °C": "along [0 0 1]", "log₁₀ D, with D in m²/s": {"100 °C": {"r²SCAN": -26.2, "r²SCAN+rVV10": -25.8, "PBEsol": -24.3, "RPBE": -25.0}, "400 °C": {"r²SCAN": -17.4, "r²SCAN+rVV10": -17.2, "PBEsol": -16.3, "RPBE": -16.8}, "800 °C": {"r²SCAN": -13.3, "r²SCAN+rVV10": -13.2, "PBEsol": -12.8, "RPBE": -12.9}}, "activation energy at 400 °C, eV": {"r²SCAN": 1.46, "r²SCAN+rVV10": 1.44, "PBEsol": 1.31, "RPBE": 1.38}, "log₁₀ D₀ at 400 °C, with D₀ in m²/s": {"r²SCAN": -6.5, "r²SCAN+rVV10": -6.5, "PBEsol": -6.5, "RPBE": -6.5}}, "log₁₀ of the permeability in the fastest direction, in atoms m⁻¹ s⁻¹": {"under N₂": {"100 °C": {"r²SCAN": -49.0, "r²SCAN+rVV10": -47.8, "PBEsol": -46.3, "RPBE": -52.0}, "400 °C": {"r²SCAN": -19.4, "r²SCAN+rVV10": -18.6, "PBEsol": -17.8, "RPBE": -21.0}, "800 °C": {"r²SCAN": -5.5, "r²SCAN+rVV10": -5.1, "PBEsol": -4.5, "RPBE": -6.6}}, "under NH₃ and H₂": {"100 °C": {"r²SCAN": -52.3, "r²SCAN+rVV10": -51.1, "PBEsol": -52.9, "RPBE": -53.0}, "400 °C": {"r²SCAN": -18.6, "r²SCAN+rVV10": -17.9, "PBEsol": -18.9, "RPBE": -19.0}, "800 °C": {"r²SCAN": -2.8, "r²SCAN+rVV10": -2.4, "PBEsol": -2.9, "RPBE": -3.1}}}}, "the lowest form, in r²SCAN": {"form": "The guest lies 0.9 Å from the nearest site, which is one of B.", "guest's nearest atoms' distances, Å": {"B": [1.37, 1.37]}, "guest's Bader charge, e": -2.3, "guest's Bader volume, Å³": 9.6, "quanta of the guest's vibrations, meV": [28, 43, 164], "relaxation volume, Å³": 10.7, "strain energy of the fixed cell, eV": 0.05, "atoms around the guest (x y z from it, Å)": "B -1.19 0.68 0.00; B 1.19 -0.68 0.00; Hf -0.77 -1.33 -1.69; Hf 0.77 1.33 -1.69; Hf -0.77 -1.33 1.69; Hf 0.77 1.33 1.69; B -0.91 2.37 0.00; B -2.51 -0.40 0.00; B 0.91 -2.37 0.00; B 2.51 0.40 0.00; B -2.35 -2.23 0.00; B 0.76 3.15 0.00; B -0.76 -3.15 0.00; B 2.35 2.23 0.00; Hf -2.43 1.40 -1.79; Hf 2.43 -1.40 -1.79; Hf -2.43 1.40 1.79; Hf 2.43 -1.40 1.79"}, "the highest saddle for travel within the (0 0 1) plane, in r²SCAN": {"on a hop in which": "the guest moves 1.56 Å", "form": "The guest lies 1.17 Å from the nearest site, which is one of B.", "guest's nearest atoms' distances, Å": {"B": [1.42]}, "guest's Bader charge, e": -1.88, "guest's Bader volume, Å³": 8.8, "quanta of the guest's vibrations across the path, meV": [99, 110], "relaxation volume, Å³": 11.5, "strain energy of the fixed cell, eV": 0.06, "atoms around the guest (x y z from it, Å)": "B 0.30 -0.17 1.38; Hf -1.47 -1.12 -0.68; Hf 0.23 1.83 -0.68; B -1.38 0.80 1.21; Hf 1.75 -1.01 -0.57; B 0.23 -2.04 1.30; B 1.88 0.82 1.30; B 0.20 -0.11 -2.49; B -1.37 0.79 -2.37; B 0.20 -1.92 -2.35; B 1.76 0.79 -2.35; B -1.34 2.58 1.14; B -2.90 -0.12 1.14; B -1.35 -2.85 1.16; B 1.79 2.60 1.16; Hf -1.36 -1.04 2.92; Hf 0.22 1.70 2.92; Hf -2.93 1.69 -0.61"}, "the highest saddle for travel in all three dimensions, in r²SCAN": {"on a hop in which": "the guest moves 0.93 Å", "form": "The guest lies 1.62 Å from the nearest site, which is one of B.", "guest's nearest atoms' distances, Å": {"B": [1.55, 1.79], "Hf": [1.98, 1.98, 1.98]}, "guest's Bader charge, e": -1.85, "guest's Bader volume, Å³": 8.5, "quanta of the guest's vibrations across the path, meV": [98, 98], "relaxation volume, Å³": 10.7, "strain energy of the fixed cell, eV": 0.05, "atoms around the guest (x y z from it, Å)": "B 0.00 0.00 -1.55; B 0.00 0.00 1.79; Hf 0.00 -1.97 0.12; Hf 1.71 0.99 0.12; Hf -1.71 0.99 0.12; B 0.00 1.89 -1.71; B -1.64 -0.95 -1.71; B 1.64 -0.95 -1.71; B 0.00 1.86 1.90; B -1.61 -0.93 1.90; B 1.61 -0.93 1.90"}, "path": {"about": "These hops can be repeated without end, with any steps between forms that differ by under 0.35 Å, which are taken to have no barrier and aren't listed. Energies here are r²SCAN's with the quicker settings, which can be 0.1 eV or more off, over form A, which is the lowest. A form with no energy wasn't fully relaxed in DFT, and its shape may be a learned potential's.", "forms": {"A": {"energy, eV": 0.0, "form": "The guest lies 0.9 Å from the nearest site, which is one of B.", "guest's nearest atoms' distances, Å": {"B": [1.37, 1.37]}}, "B": {"energy, eV": null, "form": "The guest lies 1.27 Å from the nearest site, which is one of B.", "guest's nearest atoms' distances, Å": {"B": [1.46]}}}, "hops": [{"from": "A", "to": "B", "in which": "the guest moves 1.56 Å", "top, eV": 1.1}, {"from": "B", "to": "A", "in which": "the guest moves 1.56 Å", "top, eV": 1.1}]}, "run_times": ["a perfect crystal, relaxed in r²SCAN in VASP, 4 runs (2 to 12 atoms): 81 to 417 s each on 32 vCPUs (AMD EPYC, Intel Xeon).", "a perfect crystal, relaxed in PBEsol in VASP, 3 runs (2 to 12 atoms): 150 to 209 s each on 32 vCPUs (AMD EPYC, Intel Xeon).", "a perfect crystal, relaxed in RPBE in VASP, 3 runs (2 to 12 atoms): 75 to 324 s each on 32 vCPUs (AMD EPYC, Intel Xeon).", "a perfect crystal, relaxed in r²SCAN+rVV10 in VASP, 3 runs (2 to 12 atoms): 158 to 400 s each on 32 vCPUs (AMD EPYC, Intel Xeon).", "a reference gas, relaxed in r²SCAN in VASP, with its vibrations, 3 runs (2 to 4 atoms): 197 to 542 s each on 16 vCPUs (AMD EPYC).", "a reference gas, relaxed in PBEsol in VASP, with its vibrations, 3 runs (2 to 4 atoms): 131 to 211 s each on 16 vCPUs (AMD EPYC).", "a reference gas, relaxed in RPBE in VASP, with its vibrations, 3 runs (2 to 4 atoms): 90 to 210 s each on 16 vCPUs (AMD EPYC).", "a reference gas, relaxed in r²SCAN+rVV10 in VASP, with its vibrations, 3 runs (2 to 4 atoms): 550 to 1,448 s each on 16 vCPUs (AMD EPYC).", "single points in r²SCAN and r²SCAN+rVV10 in VASP, with Bader charges by critic2, and r²SCAN's levels on the fine mesh, 4 runs (192 to 193 atoms): 2,950 to 7,107 s each on 32 vCPUs (AMD EPYC, Intel Xeon).", "a PBEsol single point in VASP, on the coarse mesh, 4 runs (192 to 193 atoms): 1,424 to 2,644 s each on 16 vCPUs (AMD EPYC, Intel Xeon).", "a RPBE single point in VASP, on the coarse mesh, 4 runs (192 to 193 atoms): 1,224 to 2,111 s each on 16 vCPUs (AMD EPYC, Intel Xeon).", "a search for forms and paths with the learned potential PET-OMat-S 1.0, which only proposes structures (193 atoms): 3,774 s on 8 vCPUs (AMD EPYC).", "a search for forms and paths with the learned potential PET-MAD-S 1.6, which only proposes structures (193 atoms): 3,247 s on 8 vCPUs (AMD EPYC).", "the choice of the next runs, with any further paths from the learned potential PET-OMat-S 1.0, 9 runs: 2 to 49 s each on 4 vCPUs (AMD EPYC, Intel Xeon).", "a r²SCAN single point in VASP, to screen a proposed structure, 17 runs (193 atoms): 1,140 to 3,586 s each on 16 vCPUs (AMD EPYC, Intel Xeon).", "a r²SCAN relaxation in VASP, with the guest's force constants, 2 runs (193 atoms): 5,195 to 11,838 s each on 32 vCPUs (AMD EPYC, Intel Xeon).", "a r²SCAN search for a saddle in VASP, with the guest's force constants and a descent to its ends, 3 runs (193 atoms): 5,219 to 10,507 s each on 32 vCPUs (AMD EPYC, Intel Xeon).", "a r²SCAN search for a saddle in VASP, from an elastic band, with the guest's force constants and a descent to its ends (193 atoms): 16,695 s on 32 vCPUs (AMD EPYC).", "PBEsol single points in VASP, with and without spin, 2 runs (193 atoms): 1,966 to 3,321 s each on 16 vCPUs (AMD EPYC)."]}